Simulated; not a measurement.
{"formula": "Ti4ZnAl4", "space_group": "I4/mmm", "property": "electric field gradients and quadrupole couplings", "method": {"name": "r²SCAN", "program": "dft", "known_error": "In our tests on 74 crystals, none a known magnet or with a U, 83 quadrupole couplings lay typically 10% from the measured ones, but small ones can be far off, and in four salts with nearly degenerate d orbitals Fe's Mössbauer splittings were mostly 1.6 to 3 times too large."}, "notes": ["The gradients are for atoms at rest. Vzz is the tensor's principal value of largest size. A coupling is the size of eQVzz/h, for the isotope's tabulated quadrupole moment Q (Stone, IAEA, INDC(NDS)-0833, 2021).", "The gradients are those of the magnetic state, whose order, uneven filling of the orbitals or slight distortion can give a site a gradient or an asymmetry that the structure's symmetry forbids. Where it makes a site's atoms differ, the largest is given. An NQR line leaves out the hyperfine field of that order, which would split it."], "caution": "Some of these results are doubtful; see the notes after them.", "values": {"sites": {"Ti": {"Vzz_1e21_V_per_m2": 0.59, "asymmetry": 0.2, "isotope": "49Ti", "quadrupole_coupling_size_MHz": 3.5, "highest_NQR_line_MHz": 0.747}, "Zn": {"Vzz_1e21_V_per_m2": 3.35, "asymmetry": 0.0, "isotope": "67Zn", "quadrupole_coupling_size_MHz": 9.89, "highest_NQR_line_MHz": 2.97}, "Al": {"Vzz_1e21_V_per_m2": 1.83, "asymmetry": 0.88, "Vzz_axis": "at right angles to c", "isotope": "27Al", "quadrupole_coupling_size_MHz": 6.47, "highest_NQR_line_MHz": 1.75}}}, "structure": {"cell": {"a": 8.671, "c": 3.8}, "sites": [["Ti", "8i", 0.325, 0, 0], ["Zn", "2a", 0, 0, 0], ["Al", "8h", 0.3323, 0.3323, 0]], "relaxed_in": "r²SCAN", "starting_structure": "a calculated one from the Alexandria database"}, "ground_state": {"method": "r²SCAN", "program": "dft", "energy_above_hull_meV_per_atom": 64, "magnetic_order": "antiferromagnetic", "kind_of_order_is_decided_in_this_method": false}, "notes_on_the_results": {"notes": ["By Löwdin's projections, Al's p orbital along the axis of Vzz holds 0.79 electrons, and the two across it 0.89 each on average. These counts move charge from anions to cations, so they compare only between sites with like neighbours, and to about 0.03 electron. In our tests an imbalance of under 0.2 electron followed the gradient poorly.", "At Ti and Zn, a coarser mesh of k-points may change the gradient by up to a quarter, or by 0.04 × 10²¹ V/m² where it is small.", "Where the asymmetry is near 1, Vzz's sign and axis say little.", "The remaining notes are on the crystal's structure and ground state.", "The magnetic order is undecided, since the lowest states are too close to rank with confidence. DFT often gives a metal weak moments that the real one lacks, so this one's may not be real."]}, "run_times": {"this_property": ["r²SCAN single point with electric field gradients, 2 runs (18 atoms, spin-polarised): 11 s (288 k-points) and 33 s (648 k-points) on 16 vCPUs (AMD EPYC).", "r²SCAN single point (18 atoms, 324 k-points, spin-polarised): 27 s on 16 vCPUs (AMD EPYC).", "Together these used 19 vCPU-minutes."]}}